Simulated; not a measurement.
{"formula": "K3Tm3NpS8", "space_group": "R-3m", "property": "orbital make-up of the electronic states", "method": {"name": "r²SCAN+rVV10, with Löwdin's projections of the states", "program": "Our DFT code (and our DFT code for the ground state's spin–orbit coupling)", "known_error": "In our tests on 61 crystals, our DFT code and VASP agreed within 0.05 eV on a centre and 1 point on a share nine times in ten, but another choice of orbitals often changes a share by 10 to 60% of itself, and typically moves a centre by 0.1 eV, or by 0.3 for an early metal's d and 0.7 for a metal's p."}, "notes": ["Our DFT code projects the states on free atoms' orbitals, made orthogonal by Löwdin's method, and our own script averages over energy, so counts and shares are approximate.", "A shell's centre is the mean energy of the middle 80% of its filled states, over all its element's atoms, and its marks are the means around their 10% and 90% points. Its count includes its share of the bonds, so a formally empty shell has one too.", "Energies are from the valence-band top, and states are counted down to −12 eV, or −17 for K 3p, Tm 5d, Np 6d and S 3p. A shell may have gaps between its marks, so its centre is a mean and needn't be a level. Weight in a distant band can pull a mark far out, and the centre too.", "In reality the 5f states of Np are much changed by spin–orbit coupling and by correlation, which are left out, so their figures are only a rough guide.", "The shares of the highest filled and the lowest empty state are means over any states that are degenerate with them. Those within 0.3 eV can differ, since a flatter band nearby can outweigh that state.", "The rest of the states lies in shells that aren't named, such as most elements' outer s, or in no orbital, as between the atoms. Most metals' empty p shells aren't projected on, so their neighbours' counts and shares take in part of that weight.", "The d shells of Tm and Np are wide enough to take in part of the neighbours' states, so their weight in the filled states can be too high.", "The remaining notes are on the crystal's structure and ground state.", "Tm is calculated as trivalent, with its 4f electrons held in the core, so their moment and levels are left out. Its PAW file is pslibrary's, regenerated with an added f projector that was set by agreement with VASP.", "Tm's empty 4f level may really lie below the conduction band, and narrow the gap.", "A partly filled 5f shell has several states in r²SCAN, and a calculation can end in one that is up to 0.1 eV per atom above the lowest, with another gap and another ranking of the magnetic orders.", "The ground state's moments on neptunium are the spins alone, without the orbital moments that spin–orbit coupling brings. The real moments on neptunium, and their order, may be quite different, or they may vanish.", "r²SCAN puts the filled 5f levels of neptunium too high and the empty ones too low, so the real gap may be much wider than r²SCAN's.", "With spin–orbit coupling a gap in r²SCAN+rVV10 is usually too narrow, so it needn't be nearer the real one than the gap without.", "r²SCAN+rVV10 can choose the wrong magnetic order, or give one to a crystal that really has none."], "values": {"filled_shells": {"K 3p": {"electrons_per_atom": 6.0, "centre_eV": -13.13, "lower_mark_eV": -13.3, "upper_mark_eV": -12.8}, "Tm 5d": {"electrons_per_atom": 1.8, "centre_eV": null, "lower_mark_eV": null, "upper_mark_eV": -1.5}, "Np 6d": {"electrons_per_atom": 2.3, "centre_eV": null, "lower_mark_eV": null, "upper_mark_eV": -1.8}, "Np 5f": {"electrons_per_atom": 3.9, "centre_eV": -0.49, "lower_mark_eV": -1.8, "upper_mark_eV": -0.1}, "S 3p": {"electrons_per_atom": 4.8, "centre_eV": -1.9, "lower_mark_eV": -3.1, "upper_mark_eV": -0.9}}, "shares_within_0.3_eV_of_the_valence_band_top_percent": {"Np 5f": 80, "S 3p": 17, "Tm 5d": 2, "the rest": 1}, "shares_within_0.3_eV_of_the_conduction_band_bottom_percent": {"Np 5f": 79, "S 3p": 11, "Tm 5d": 8, "the rest": 3}, "shares_of_the_highest_filled_state_percent": {"Np 5f": 76, "S 3p": 22, "Tm 5d": 1, "the rest": 1}, "shares_of_the_lowest_empty_state_percent": {"Np 5f": 82, "Tm 5d": 9, "S 3p": 6, "the rest": 3}}, "structure": {"cell": {"a": 7.895, "c": 22.028}, "sites": [["K", "9d", 0.5, 0, 0.5], ["Tm", "9e", 0.5, 0, 0], ["Np", "3a", 0, 0, 0], ["S", "6c", 0, 0, 0.2668], ["S", "18h", 0.1666, 0.8334, 0.0661]], "relaxed_in": "r²SCAN+rVV10", "starting_structure": "a calculated one from the Alexandria database"}, "ground_state": {"method": "r²SCAN+rVV10", "program": "Our DFT code, and our DFT code for spin–orbit coupling", "energy_above_hull_meV_per_atom": 11, "magnetic_order_without_4f_moments": "antiferromagnetic"}, "notes_on_the_results": {"notes": ["Part of Tm 5d lies far down, among the s bands, which pull its lower mark down to −11.5 eV, and can pull its centre too, which comes out at −3.42 eV, so neither is given as a value.", "Part of Np 6d lies far down, among the s bands, which pull its lower mark down to −11.7 eV, and can pull its centre too, which comes out at −4.08 eV, so neither is given as a value.", "The highest energy at which K 3p holds most of the states is −12.97 eV, and the next band begins 0.50 eV above that.", "The remaining notes are on the crystal's structure and ground state.", "The earlier builds can't add it with PAW files that hold 4f electrons in the core. The runs started from the ground state's moments, but not from its filling of the f orbitals, and may have ended in another. The two runs' gaps are 1.42 eV with the coupling and 1.60 eV without it, and the gap that is given adds that change to the ground state's own. The run with the coupling was started afresh, and also from the state without it. The starts ended within 0.1 meV per atom of each other, and the first is given."]}, "run_times": {"this_property": ["Our DFT code, r²SCAN+rVV10 single point with density of states (30 atoms, 48 k-points, 320-point k-mesh for the density of states, spin-polarised): 4.5 min on 16 vCPUs (Intel Xeon)."]}}